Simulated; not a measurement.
{"formula": "K3U2PuS6", "space_group": "C2/m", "property": "magnetic ground state among collinear orders", "method": {"name": "r²SCAN+rVV10", "program": "dft", "known_error": "On compounds of Ce, Yb and the actinides in our tests, it told rightly whether a magnet has a net moment or is an antiferromagnet in 29 of 41, and gave moments to 30 of 43 that have no magnetic order."}, "notes": ["The moments are spins alone, and a site's is that within a sphere whose radius is about 0.4 of its atom's shortest bond.", "A label such as S1 counts that element's sites, in the structure's order.", "The values with spin–orbit coupling rest on a further run, with no atom moved and the spins started along c. All the others leave it out. A small change in an actinide's spin doesn't show that the coupling matters little.", "The polarisation is averaged over about 0.1 eV.", "A partly filled 5f shell has several states in r²SCAN, and a calculation can end in one that is up to 0.1 eV per atom above the lowest, with another gap and another ranking of the magnetic orders.", "The moments on uranium and plutonium are the spins alone, without the orbital moment, which opposes the spin and is usually as large or larger. The real moments on uranium and plutonium, and their order, may be quite different, or they may vanish. With five 5f electrons plutonium's real moment is about 1 μB at most, and with six it is zero, so a larger spin here doesn't mean a larger real moment.", "r²SCAN+rVV10 can give a metal moments that are too large, or that the real one lacks, and can choose the wrong order."], "caution": "Some of these results are doubtful; see the notes after them.", "values": {"magnetic_order": "ferromagnetic", "kind_of_order_is_decided_in_this_method": false, "net_moment_μB_per_formula_unit": 11.0, "magnetisation_T": 0.4, "site_moments_μB": {"U": 2.5, "Pu": 4.91, "S1": -0.04, "S2": -0.04}, "spin_polarisation_at_fermi_level_percent": 100, "whole_band_gap_of_the_insulating_spin_eV": 3.35, "with_spin_orbit": {"sizes_of_spin_moments_μB": {"U": 2.35, "Pu": 4.72}, "net_spin_moment_μB_per_formula_unit": 10.63}, "without_it_on_the_same_k_points": {"sizes_of_spin_moments_μB": {"U": 2.49, "Pu": 4.91}, "net_spin_moment_μB_per_formula_unit": 11.0}, "list_of_orders_from_another_structure_or_filling": [{"order": "spins opposed in half of the U–U pairs at 4.11 Å, none at 4.13 Å and all at 7.68 Å", "energy_meV_per_magnetic_atom": -3.0}, {"order": "spins opposed in none of the U–U pairs at 4.11 Å, none at 4.13 Å and all at 7.68 Å", "energy_meV_per_magnetic_atom": 0.0}, {"order": "parallel spins", "energy_meV_per_magnetic_atom": 0}, {"order": "spins opposed in half of the U–U pairs at 4.11 Å, all at 4.13 Å and all at 7.68 Å", "energy_meV_per_magnetic_atom": 4.8}, {"order": "spins opposed in all of the U–U pairs at 4.11 Å, none at 4.13 Å and all at 7.68 Å", "energy_meV_per_magnetic_atom": 26}, {"order": "Pu opposed to U", "energy_meV_per_magnetic_atom": 53}]}, "structure": {"cell": {"a": 7.191, "b": 12.351, "c": 7.648, "beta": 108.1}, "sites": [["K", "2a", 0, 0, 0], ["K", "4g", 0, 0.3346, 0], ["U", "4h", 0, 0.1672, 0.5], ["Pu", "2d", 0, 0.5, 0.5], ["S", "4i", 0.2322, 0, 0.7073], ["S", "8j", 0.2375, 0.3326, 0.7085]], "relaxed_in": "r²SCAN+rVV10", "starting_structure": "a calculated one from the Alexandria database"}, "ground_state": {"method": "r²SCAN+rVV10", "program": "dft", "energy_above_hull_meV_per_atom": 0}, "notes_on_the_results": {"notes": ["By their coarse meshes of k-points, the list's energies can be several meV off.", "The runs in the list of orders had another structure, spin state or filling of the orbitals than the ground state, so their energies don't measure the coupling of its spins.", "The magnetic order is undecided, since an order that lay near or below parallel spins in rougher runs has no final run on this structure. The values are for the lowest that has one.", "This is the lowest state found from 15 collinear starts. The list's distances and energies, per U or Pu atom, are from rougher runs with fewer k-points, on the structure to which parallel spins first relaxed. With the full k-points, the best other state lies 13.5 meV per U or Pu atom higher. Relaxing the crystal in its magnetic order failed or led to another order, so its structure is not its own minimum. The list leaves out further states, from +12.0 up.", "Parallel spins gain 21 meV per U or Pu atom by a distortion that changes the crystal's symmetry, to which an opposed order led. Much of that gain may come from another filling of the f orbitals, and not from the atoms' moves.", "Another order, which lay level with parallel spins in the rougher runs, has no final run on this state's structure. So their lead may be smaller.", "It is a half-metal, with its gap in the minority spin. r²SCAN puts the filled 5f levels of uranium and plutonium too high and the empty ones too low, which can close a gap, and then makes its magnetic order and spin polarisation unreliable."]}}